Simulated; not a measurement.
{"conductor": "Hf (hcp)", "boundary": "(10-14)[1-210] symmetric tilt boundary", "disorientation_deg": 49, "series": ["The resistance of grain boundaries in Hf (hcp): symmetric tilt about [1-210]", "The resistance of grain boundaries in Hf (hcp): twins by 180° about the boundary's normal", "The resistance of the (10-14)[1-210] symmetric tilt boundary in hcp conductors"], "method": "Landauer transmission at zero bias between two semi-infinite perfect crystals, from plane-wave PAW DFT in our DFT code, in r²SCAN, PBEsol, LAK (the meta-GGA of Lebeda, Aschebrock and Kümmel) and PBEsol+SOC (with spin–orbit coupling), all on one structure. The junction's potential comes from a slab of 96 atoms, with about 15 Å or more of each crystal, k-points that span 38 Å or more, a Gaussian smearing of 0.1 eV and no search for lower electronic states. Each crystal's potential comes from a bulk run of its own. The plane waves fade out smoothly around 330 eV in r²SCAN, 300 eV in PBEsol, 570 eV in LAK and 300 eV in PBEsol+SOC. The conductance per area, G, is averaged over the electrons' energies at 300 K, with the atoms at rest, and is summed over 469 inequivalent k-points in r²SCAN, which the program refined. With G₁ and G₂ the perfect crystals' ballistic conductances, the specific resistance is 1/G − (1/G₁ + 1/G₂)/2, a formula that takes the arriving electrons' directions to be randomised. 1 fΩ m² is 10⁻¹⁵ Ω m². In r²SCAN, PBEsol, LAK and PBEsol+SOC we left out the program's second self-consistent run, at 300 K and on refined k-points.", "structure_found_by": "The clean boundary is flat, ordered and at 0 K. 2,733 trials on interatomic potentials, ranked by the learned potential PET-MAD, proposed its forms. r²SCAN relaxed the best in a periodic bicrystal, whose boundaries are about 14 Å apart, and this is the lowest that ended soundly, or the simplest that ties with it. It was then set between two perfect crystals at r²SCAN's lattice, which were held at the offset of that bicrystal's grains, and r²SCAN relaxed the 25 Å between them again, in a slab with about 7 Å or more of each.", "tests": "On 15 ordered grain boundaries in 11 conductors, 25 Å of each crystal in the slab changed the resistance by at most 0.5%. Relaxing a region about 10 Å thicker around each of those boundaries changed its resistance by at most 2%. As a second code, SIESTA with TBtrans repeated 200 of our smaller ordered boundaries in PBEsol, on the same structures and by the same formula. Of those, 95 had a guest, and 183 were drawn at random. It gave no result on 2 more. Our DFT code's whole resistance differed from SIESTA's by a median 1.3%, and by at most 20%.", "lab_check": "This method missed its lab check. As a share of what measured polycrystals show for each boundary crossed, which is itself uncertain by up to twofold, the median resistance of clean coincidence boundaries was about 90% in Al, 20% in Cu and 20% in Ni. Against less certain measurements it was about 50% in Au and 80% in Mo. Aluminium's coherent twin resisted 9 times as much as in its one measurement, in each of two programs. Earlier studies by this method missed too, as real boundaries in bulk metals resisted more than the calculated ones.", "results": {"r²SCAN": {"specific_resistance_fOhm_m2": 2.64, "conductance_per_fOhm_m2": 0.2281, "perfect_crystal's_ballistic_conductance_per_fOhm_m2": 0.572, "percent_of_channels_reflected": 60.1, "program's_estimate_of_the_k_sum's_error_in_the_conductance_percent": 0.7}, "PBEsol": {"specific_resistance_fOhm_m2": 2.77, "conductance_per_fOhm_m2": 0.2247, "perfect_crystal's_ballistic_conductance_per_fOhm_m2": 0.594, "percent_of_channels_reflected": 62.1, "program's_estimate_of_the_k_sum's_error_in_the_conductance_percent": 0.7}, "LAK": {"specific_resistance_fOhm_m2": 2.6, "conductance_per_fOhm_m2": 0.2263, "perfect_crystal's_ballistic_conductance_per_fOhm_m2": 0.548, "percent_of_channels_reflected": 58.7, "program's_estimate_of_the_k_sum's_error_in_the_conductance_percent": 0.5}, "PBEsol+SOC": {"specific_resistance_fOhm_m2": 2.84, "conductance_per_fOhm_m2": 0.2187, "perfect_crystal's_ballistic_conductance_per_fOhm_m2": 0.576, "percent_of_channels_reflected": 62.0, "program's_estimate_of_the_k_sum's_error_in_the_conductance_percent": 0.8}}, "range_across_methods_as_percent_of_their_mean": 8.9, "resistivity_that_one_such_boundary_across_a_line_every_10_nm_would_add_uOhm_cm": {"r²SCAN": 26.4, "PBEsol": 27.7, "LAK": 26.0, "PBEsol+SOC": 28.4}, "copper_calculated_likewise": {"boundary": "Σ5 (210)[001] symmetric tilt boundary", "specific_resistance_fOhm_m2": {"r²SCAN": 0.142, "PBEsol": 0.14, "LAK": 0.146}, "this_boundary's_over_that": {"r²SCAN": 19, "PBEsol": 20, "LAK": 18}}, "the_boundary": {"about": "In r²SCAN, for the clean boundary in the periodic bicrystal. A bond joins atoms within 3.84 Å. An atom is disturbed if its neighbours lie, as a root mean square, over a tenth of the shortest bond from their places in either grain. The grains are distorted even in their middles, so the bicrystal's two boundaries interact. ", "lattice_constants_A": [3.198, 3.198, 5.047], "energy_J_m2": 0.87, "excess_volume_A3_per_A2": 0.14, "repeat's_area_A2": 38.9, "the_boundary's_plane_is": "no mirror or glide plane", "disturbed_atoms_per_nm2": 25.7, "net_bonds_missing_per_nm2": 2.6, "shortest_distances_A": {"bicrystal": {"Hf–Hf": 2.79}, "bulk": {"Hf–Hf": 3.13}}}, "its_electrons": {"method": "r²SCAN", "percent_reflected_at_0.15_eV_below_the_Fermi_level_at_it_and_0.15_eV_above": [62, 60, 61]}, "structure": {"repeat_in_the_plane_A": [[3.1985, 0.0, 0.0], [0.0, 12.175, 0.0]], "lower_crystal": {"fills_the_heights_below_A": 1.02, "vectors_A": [[-3.1985, 0.0, 0.0], [0.0, -12.175, 0.0], [1.5992, 2.5208, 1.1481]], "atoms_A": [["Hf", 2.399, 0.584, 7.143], ["Hf", 3.998, 2.47, 5.229]]}, "atoms_between_A": [["Hf", 0.8, 0.151, 1.4], ["Hf", 2.399, 7.082, 1.792], ["Hf", 2.399, 2.683, 2.534], ["Hf", 0.8, 9.594, 2.933], ["Hf", 0.8, 5.209, 3.702], ["Hf", 2.399, 12.119, 4.075], ["Hf", 2.399, 7.715, 4.864], ["Hf", 0.8, 2.506, 5.198], ["Hf", 0.8, 10.212, 6.02], ["Hf", 2.399, 5.016, 6.418], ["Hf", 2.399, 0.603, 7.03], ["Hf", 0.8, 7.482, 7.595], ["Hf", 0.8, 3.163, 8.282], ["Hf", 2.399, 9.908, 8.666], ["Hf", 2.399, 5.659, 9.556], ["Hf", 0.8, 0.444, 9.599], ["Hf", 2.399, 2.847, 10.96], ["Hf", 0.8, 8.066, 10.988], ["Hf", 2.399, 10.739, 11.344], ["Hf", 0.8, 5.334, 12.399], ["Hf", 0.8, 0.816, 12.719], ["Hf", 0.8, 10.086, 13.689], ["Hf", 2.399, 3.211, 13.897], ["Hf", 2.399, 7.45, 14.214], ["Hf", 2.399, 12.123, 15.381], ["Hf", 0.8, 5.139, 15.663], ["Hf", 0.8, 9.431, 16.468], ["Hf", 2.399, 2.634, 16.897], ["Hf", 2.399, 6.998, 17.561], ["Hf", 0.8, 0.045, 18.05], ["Hf", 0.8, 4.454, 18.744], ["Hf", 2.399, 9.681, 19.124], ["Hf", 2.399, 1.944, 19.933], ["Hf", 0.8, 7.18, 20.292], ["Hf", 0.8, 11.583, 21.056], ["Hf", 2.399, 4.671, 21.46], ["Hf", 2.399, 9.061, 22.2], ["Hf", 0.8, 2.146, 22.604], ["Hf", 0.8, 6.547, 23.351], ["Hf", 2.399, 11.794, 23.734], ["Hf", 2.399, 4.032, 24.516], ["Hf", 0.8, 9.278, 24.89], ["Hf", 0.8, 1.508, 25.652], ["Hf", 2.399, 6.758, 26.046]], "upper_crystal": {"fills_the_heights_above_A": 26.418, "vectors_A": [[3.1985, 0.0, 0.0], [0.0, 12.175, 0.0], [-1.5992, -2.5208, 1.1481]], "atoms_A": [["Hf", 0.8, 11.591, 21.06], ["Hf", -0.8, 9.705, 19.146]]}}, "run_times": ["r²SCAN relaxation between two leads, in our DFT code (68 atoms): 15 s on one H100.", "r²SCAN transmission in our DFT code (96 atoms): 83 s on one H100.", "PBEsol transmission in our DFT code (96 atoms): 78 s on one H100.", "LAK transmission in our DFT code (96 atoms): 115 s on one H100.", "PBEsol+SOC transmission in our DFT code (96 atoms): 317 s on one H100."]}